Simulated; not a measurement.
{"step": "chd* → cyclo[CH2CHCHCHCHCH]* + H*", "covered_by": "acac*, 3 in the cell, or 1.9 a nm²", "abbreviations": {"acac": "acetylacetonate, C5H7O2", "chd": "1,3-cyclohexadiene, C6H8"}, "face": "Rh(111)", "about": "Part of a network of reactions for the thermal atomic layer deposition of Rh on itself. The slab was cut from the crystal at rev-vdW-DF2's lattice (a = 3.811 Å), and is 6.6 Å thick, with its lowest 50% of atoms held. In rev-vdW-DF2's tests of this slab with Cl, CO and an adatom, a finer k-mesh than the energies' moved an energy of adsorption by up to 0.01 eV (0.6%), a wider cell (where the site was the same) by 0.04 eV (2.1%), and more held layers by 0.06 eV (3.0%), where the percentages are of those energies' mean size. The clean slab has no moment in rev-vdW-DF2, but r²SCAN+rVV10 has a magnetic state that is 3 meV an atom lower, which isn't used.", "method": "Plane-wave PAW DFT in our DFT code. rev-vdW-DF2 made the structures and vibrations, from starts that learned potentials proposed, and r²SCAN+rVV10, optB88-vdW and RPBE are single points on those structures. optB88-vdW is close kin to rev-vdW-DF2, so their agreement shows little. RPBE has no dispersion, so it binds large fragments too weakly, to the slab and to each other. A star marks what is adsorbed. Energies are electronic, with no zero-point energy unless they say so. PET-MAD ran with D3 dispersion. The slab is Rh100, with its lowest 50 atoms held, in a cell of 1.57 nm² by 25 Å, with a dipole correction. Its k-mesh is 2×2 shifted for structures and 3×3 for energies, which are extrapolated from a Gaussian smearing of 0.2 eV. Each energy had a search for lower electronic states. rev-vdW-DF2's also tested for a magnet, and the other methods have spin only where it found one. In a bond or a structure the slab's atoms are marked (s) and the layer's (l), and z is from the slab's highest atom under the layer alone. Atoms count as bonded within 1.22 times the sum of their covalent radii plus 0.1 Å, and hollows of different stacking aren't told apart. Wavenumbers are with the slab held still, so by the reduced mass the stretch of a bond to one of its atoms is too low, by up to about half where that atom is much the lighter. The layer is held still too, so the stretch of a heavy atom's bond to one of its light atoms can be several times too low. The layer's copies are spectators, and whatever the equation names is added to them. Every structure has that same count, which stay whole on the slab but are arranged anew, and its energy is taken against the layer alone, as its own search arranged it, which needn't be the lowest way. What is added can squeeze the spectators into the rest of a small cell, which can cost more than on a wide face at this coverage. Only a metal atom that is added, bare or in a complex, may bond to spectators, and not if one of its ligands is their like. Any other bond to one counts as another species, and so as another step. Whether such a layer would form, or last at a process's temperature, isn't tested here. Each reactant and product is at its lowest found, in a cell of its own with the whole layer.", "the_layer_alone_in_rev-vdW-DF2": {"copies_by_their_bonds": {"C to 1 Rh (×3); O to 1 Rh; O to 2 Rh": 3}}, "search": "The learned potential PET-MAD began 18 scans and 40 guesses with the bonds half made, tried tops in 96 further arrangements of the spectators, and refined the lowest. DFT tried 3 of its lowest paths, and a lower one may exist. Moves between sites, of the spectators too, are taken to be faster than the step.", "known_errors": ["Against 15 barriers of small molecules on Ru, Rh, Ir and NiAl, derived from measurements (three are those of functionals that match molecular beams, one of them RPBE), the mean absolute error was 0.41 eV (46% of the mean size) in rev-vdW-DF2, 0.50 (55%) in r²SCAN+rVV10, 0.35 (39%) in optB88-vdW and 0.16 (18%) in RPBE. On average rev-vdW-DF2 put the 7 from the gas 0.56 eV (77%) too low, the 5 splittings on the surface 0.29 eV (31%) too low and the 3 recombinations 0.28 eV (22%) too high. In rev-vdW-DF2, 29 differences between them of over 0.2 eV (0.87 on average) were 58% off, and 86% had the right sign. So rev-vdW-DF2 missed our pass mark (0.2 eV and 25%, with differences under 50% off and 85% right in sign). RPBE met it. Trends between faces are barely tested. No measured case had a halogen, a precursor or a large ligand, or was on Mo or a silicide.", "That check is of clean faces. Among spectators only two values were checked, water's binding among O on Ru and CO's barrier to burning among O on Rh (with 0.44 of a layer, against the measured 0.5), and the mean absolute error was 0.18 eV (20% of the mean size) in rev-vdW-DF2, 0.33 (37%) in r²SCAN+rVV10, 0.18 (21%) in optB88-vdW and 0.27 (30%) in RPBE. These are too few for a pass.", "A lower arrangement may exist. A fragment that is no step's reactant has seldom had such a start.", "Of 161 random states and tops on covered faces, a search twice as long from another seed found one lower by over 0.1 eV for 29 (18%), by 1.12 eV at most, and only a higher one for 25. It found one for 1 of the 2 that had none.", "In 14 random cases with no spin in the narrower cells, VASP's r²SCAN+rVV10 gave the saddles' heights over their two ends within 0.008 eV of this program's on average (1.0% of their mean size), and 0.04 eV at worst."], "outcome": "The top is a saddle that was converged on DFT's forces, with a negative curvature along its mode. DFT relaxations from its two sides gave the structures before and after it. Those could stop at 0.05 eV/Å, so either may be a shelf and no true minimum.", "top_above_the_reactants_eV": {"covered": {"rev-vdW-DF2": 0.24, "r²SCAN+rVV10": 0.15, "optB88-vdW": 0.43, "RPBE": 0.47, "range": "0.32 eV, 99% of their mean size (0.28 eV without RPBE)"}, "clean": {"rev-vdW-DF2": 0.29, "r²SCAN+rVV10": 0.28, "optB88-vdW": 0.32, "RPBE": 0.31}}, "top_above_the_free_molecule_eV": {"covered": {"rev-vdW-DF2": -1.89, "r²SCAN+rVV10": -2.3, "optB88-vdW": -1.68, "RPBE": 0.44, "range": "2.74 eV, 174% of their mean size (0.62 eV without RPBE)", "signs": "differ, but only by RPBE's"}, "clean": {"rev-vdW-DF2": -2.11, "r²SCAN+rVV10": -2.53, "optB88-vdW": -1.98, "RPBE": -0.39}}, "rise_of_the_top_from_the_clean_face_eV": {"rev-vdW-DF2": 0.22, "r²SCAN+rVV10": 0.23, "optB88-vdW": 0.3, "RPBE": 0.83, "range": "0.61 eV, 154% of their mean size (0.08 eV without RPBE)", "signs": "agree"}, "rates": {"about": "By transition-state theory, at kT/h over the highest in free energy of the top and the two sides, with no tunnelling, diffusion or count of equivalent paths. Where two fragments meet, a constant is per site, and is to be multiplied by both coverages. The adsorbate's atoms vibrate harmonically on a rigid slab, with imaginary modes and those under 50 cm⁻¹ raised to that, which understates the entropy of what is loosely bound. They leave out the layer's own vibrations and the entropy of its arrangements. The products apart have no energy here, so no rise to them is counted.", "°C": [200, 300, 400], "forward": {"rev-vdW-DF2_zero_point_change_to_the_top_eV": -0.11, "rev-vdW-DF2_prefactor_over_the_top_at_300_°C_per_s": "8.4e+12", "log10_rate_constant_per_s": {"rev-vdW-DF2": [11.5, 11.8, 12.0], "r²SCAN+rVV10": [12.4, 12.6, 12.7], "optB88-vdW": [9.5, 10.1, 10.6], "RPBE": [9.0, 9.7, 10.3], "range": [3.4, 2.9, 2.4], "range_without_RPBE": [2.9, 2.5, 2.1]}}, "from_the_gas": {"about": "Of an ideal gas that is trapped at every collision, and then either leaves or takes this step, on 15 sites a nm². It assumes a free way to where the path begins, which may be a ready hole in the layer, so the real chance may be orders of magnitude lower.", "collisions_per_site_and_s_at_10_Pa": [9000.0, 8200.0, 7600.0], "log10_chance_per_collision_if_the_way_in_is_free": {"rev-vdW-DF2": [0.0, 0.0, 0.0], "r²SCAN+rVV10": [0.0, 0.0, 0.0], "optB88-vdW": [0.0, 0.0, 0.0], "RPBE": [-9.5, -8.8, -8.2], "range": [9.5, 8.8, 8.2], "range_without_RPBE": [0.0, 0.0, 0.0]}}}, "in_rev-vdW-DF2": {"apart": {"chd*": "C to 1 Rh (×4)", "H*": "H to 3 Rh"}, "along_the_path": {"before": {"eV_against_the_top_on_the_structures_mesh": -0.01, "parting_C7–H8_Å": 1.24, "bonded": "C to 1 Rh (×5); H to 1 Rh"}, "top": {"eV_against_the_top_on_the_structures_mesh": 0.0, "parting_C7–H8_Å": 1.38, "bonded": "C to 1 Rh (×5); H to 1 Rh"}, "after": {"eV_against_the_top_on_the_structures_mesh": -0.32, "parting_C7–H8_Å": 2.16, "bonded": "C to 1 Rh (×5); H to 3 Rh"}}, "at_the_top": {"bonds_to_the_slab_Å": {"C1–Rh(s)": [2.34], "C3–Rh(s)": [2.12], "C5–Rh(s)": [2.22], "C7–Rh(s)": [2.28], "H8–Rh(s)": [1.71], "C13–Rh(s)": [2.14]}, "own_bonds_Å": {"C1–C3": 1.45, "C3–C5": 1.46, "C5–C7": 1.46, "C7–H8": 1.38, "C7–C10": 1.52, "C1–C13": 1.43, "C10–C13": 1.51}, "bader_charge_e": 0.08, "bader_charges_e": {"C1": -0.1, "C3": -0.08, "C5": -0.08, "C7": -0.07, "C10": 0.06, "C13": -0.07}, "work_function_eV": {"the_layer_alone": 4.37, "with_it": 4.12}, "wavenumbers_cm-1": "439i 110 127 143 215 293 334 404 493 530 535 610 647 801 824 836 849 898 911 925 958 993 1042 1098 1101 1126 1166 1258 1279 1337 1356 1365 1393 1419 1615 2853 2952 2975 3026 3045 3066 3069", "to_the_nearest_spectators_Å": ["H14–H(l) 2.05", "H14–O(l) 2.29", "H8–O(l) 2.38"], "structure_Å": "C1 0.00 0.00 1.92; H2 -1.00 0.43 2.06; C3 0.11 -1.45 1.92; H4 -0.72 -2.03 2.33; C5 1.46 -2.01 2.00; H6 1.53 -3.07 2.27; C7 2.62 -1.18 2.27; H8 3.40 -0.83 1.19; H9 3.45 -1.70 2.76; C10 2.35 0.23 2.77; H11 2.18 0.17 3.87; H12 3.24 0.87 2.62; C13 1.13 0.84 2.13; H14 0.90 1.86 2.43; Rh(s) 1.07 0.76 -0.01; Rh(s) -0.25 -1.62 -0.16; Rh(s) 2.44 -1.66 0.04; H(l) 2.10 3.53 2.46; O(l) -0.96 3.09 1.87; O(l) 5.65 -1.09 1.90"}}, "notes": ["Some of the clean face's values are from a cell of another width.", "On the clean face, the saddle's mode hardly changes the reacting C–H distance, so it's mainly another motion, such as a turn, a slide or an approach to the slab."], "doubts": ["The barrier to getting through the layer from the gas has no estimate here, and may be what limits this step."], "run_times": ["a search for a fragment's layers with the learned potential PET-MAD (226 atoms): 5,466 s on 16 vCPUs (AMD EPYC).", "anneals by molecular dynamics, and relaxations with a learned potential, and not DFT (142 atoms): 129 s on one shared H100.", "relaxations with a learned potential, and not DFT (142 atoms): 2 s on one shared H100.", "rev-vdW-DF2 relaxation of a slab in our DFT code, 4 runs (142 atoms): 173 to 250 s each on 16 vCPUs (AMD EPYC).", "a run of our DFT code that needed more memory (142 atoms): 953 s on 16 vCPUs (AMD EPYC).", "rev-vdW-DF2 single point on a slab in our DFT code, with a search for lower electronic states (142 atoms): 484 s on 32 vCPUs (AMD EPYC).", "a search for a fragment's poses with the learned potential PET-MAD (114 atoms): 579 s on 16 vCPUs (AMD EPYC).", "a search for a step's saddles with the learned potential PET-MAD, 2 runs (114 to 156 atoms): 779 to 2,162 s each on 16 vCPUs (AMD EPYC).", "a search for a fragment's poses among spectators with the learned potential PET-MAD (156 atoms): 726 s on 16 vCPUs (AMD EPYC).", "rev-vdW-DF2 search for a saddle and its ends in our DFT code, with the learned potential PET-MAD choosing the steps (156 atoms): 2,858 s on 16 vCPUs (Intel Xeon).", "rev-vdW-DF2 single point on a slab in our DFT code, with a search for lower electronic states, 3 runs (142 to 156 atoms): 87 to 1,004 s each on 16 vCPUs (AMD EPYC).", "r²SCAN+rVV10 single point on a slab in our DFT code, with a search for lower electronic states, 2 runs (142 to 156 atoms): 516 to 1,367 s each on 16 vCPUs (AMD EPYC).", "optB88-vdW single point on a slab in our DFT code, with a search for lower electronic states, 2 runs (142 to 156 atoms): 153 to 302 s each on 16 vCPUs (AMD EPYC, Intel Xeon).", "RPBE single point on a slab in our DFT code, with a search for lower electronic states, 2 runs (142 to 156 atoms): 133 to 143 s each on 16 vCPUs (AMD EPYC).", "rev-vdW-DF2 force constants of an adsorbate by finite differences in our DFT code, 3 runs (156 atoms): 1,333 to 4,248 s each on 16 vCPUs (Intel Xeon)."]}